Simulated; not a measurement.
{"formula": "Tl3CoBr6", "space_group": "Cmc2_1", "property": "orbital make-up of the electronic states", "method": {"name": "r²SCAN+U+rVV10 (U = 2.3 eV on Co), with Löwdin's projections of the states", "program": "our DFT code", "known_error": "In our tests on eleven compounds of Cr to Ni, VASP's U, which acts on other orbitals than our DFT code's, gave the d states 1 to 9 points more of the valence edge, in one made the lowest empty state another band's, and moved the d states' centre up by up to 0.4 eV and the anion's p down by up to 0.6 in the five where those were compared, while another choice of orbitals often changes a share by 10 to 60% of itself."}, "notes": ["Our DFT code projects the states on free atoms' orbitals, made orthogonal by Löwdin's method, and our own script averages over energy, so counts and shares are approximate.", "A shell's centre is the mean energy of the middle 80% of its filled states, over all its element's atoms, and its marks are the means around their 10% and 90% points. Its count includes its share of the bonds, so a formally empty shell has one too.", "Energies are from the Fermi level, and states are counted down to −12 eV, or −17 for Tl 6s, Tl 6p and Br 4p. A shell may have gaps between its marks, so its centre is a mean and needn't be a level. Weight in a distant band can pull a mark far out, and the centre too.", "The U lowers the filled states of the shell that it acts on and raises the empty ones, so these figures depend on its size.", "Densities of states are of both spins, and are converged to about 5%, except beside narrow peaks and in dips. Those at the Fermi level are averaged over about 0.1 eV, so beside a steep edge they take in its tail.", "The rest of the states lies in shells that aren't named, such as most elements' outer s, or in no orbital, as between the atoms. Most metals' empty p shells aren't projected on, so their neighbours' counts and shares take in part of that weight.", "These states are calculated without spin–orbit coupling, which would split Br 4p and Tl 6p.", "The remaining notes are on the crystal's structure and ground state.", "r²SCAN+U+rVV10 can choose the wrong magnetic order, or give one to a crystal that really has none."], "caution": "The crystal's structure or ground state is in some doubt; see the notes after the results.", "values": {"filled_shells": {"Tl 6s": {"electrons_per_atom": 1.8, "centre_eV": -3.62, "lower_mark_eV": -5.2, "upper_mark_eV": -0.3}, "Tl 6p": {"electrons_per_atom": 0.9, "centre_eV": null, "lower_mark_eV": null, "upper_mark_eV": -1.2}, "Co 3d": {"electrons_per_atom": 7.3, "centre_eV": -3.73, "lower_mark_eV": -5.3, "upper_mark_eV": -1.3}, "Br 4p": {"electrons_per_atom": 5.4, "centre_eV": -1.95, "lower_mark_eV": -4.0, "upper_mark_eV": -0.7}}, "states_at_the_fermi_level_per_eV_per_atom": 0.59, "mean_states_per_eV_per_atom_in_ranges_from_the_fermi_level": {"−1.5 to 0 eV": 1.0, "−0.3 to 0 eV": 0.62, "0 to 0.3 eV": 0.35, "0 to 1.5 eV": 0.07}, "shares_at_the_fermi_level_percent": {"Br 4p": 63, "Tl 6s": 31, "Co 3d": 3, "Tl 6p": 3, "the rest": 1}, "states_at_the_fermi_level_per_eV_per_atom_of_its_element": {"Tl 6s": 0.6, "Tl 6p": 0.053, "Co 3d": 0.16, "Br 4p": 0.61}}, "structure": {"cell": {"a": 11.558, "b": 15.387, "c": 7.571}, "sites": [["Tl", "4a", 0, 0.1243, 0], ["Tl", "8b", 0.1891, 0.4012, 0.0305], ["Co", "4a", 0, 0.3134, 0.597], ["Br", "4a", 0, 0.2959, 0.2825], ["Br", "4a", 0, 0.4609, 0.7097], ["Br", "8b", 0.1732, 0.2517, 0.7225], ["Br", "8b", 0.1583, 0.0093, 0.2709]], "relaxed_in": "r²SCAN+U+rVV10 (U = 2.3 eV on Co)", "starting_structure": "a calculated one from the Alexandria database"}, "ground_state": {"method": "r²SCAN+U+rVV10", "program": "our DFT code", "energy_above_hull_meV_per_atom": 99, "magnetic_order": "ferromagnetic", "kind_of_order_is_decided_in_this_method": false}, "notes_on_the_results": {"notes": ["Part of Tl 6p lies far down, among the s bands, which pull its lower mark down to −14.4 eV, and can pull its centre too, which comes out at −4.50 eV, so neither is given as a value.", "Within 1.5 eV of the Fermi level the density of states, per eV and atom and averaged over about 0.1 eV, is highest (1.52) at −1.30 eV. Within 1.5 eV of the Fermi level it is lowest (0.000) at +1.35 eV.", "The remaining notes are on the crystal's structure and ground state.", "The crystal's relaxation moved far from the starting structure.", "The magnetic order is undecided, since the lowest states are too close to rank with confidence.", "The electrons with a U may settle in several states, and this is the lowest that a search found in this cell.", "The crystal comes out as a metal with its U, which suits insulators: a U favours moments, and an order of charges or orbitals that would open a gap can be missed."]}, "run_times": {"this_property": ["Our DFT code, r²SCAN+U+rVV10 single point with density of states (20 atoms, 80 k-points, 441-point k-mesh for the density of states, spin-polarised): 5.1 min on 16 vCPUs (Intel Xeon)."]}}